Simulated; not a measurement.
{"formula": "ZrTi3Cu2", "space_group": "P4mm", "property": "relaxed structure and formation energy", "method": {"name": "r²SCAN", "program": "dft", "known_error": "On alloys and other crystals with few anions or none in our tests, it missed measured formation enthalpies by 0.05 eV per atom and volumes by 1.5% on average. Its competing phases and elements may have used any of our builds. Put on one zero, their energies agreed within 0.13 meV per atom in nine of ten, but about one magnetic run in fifty ended in another state."}, "notes": ["A learned potential took the relaxation's first steps, and DFT finished it. No distortion of lower symmetry was looked for, except any that an order of spins or orbitals brings, so the crystal may be unstable against one.", "The hull is built from a list of measured and predicted phases of these elements, in the same method. Most of those were relaxed by a learned potential and then loosely by DFT, which in a few left the potential's cell as it was.", "In our tests the cohesive energies of 22 transition metals missed by 0.4 eV per atom on average, and a compound carries its elements' errors in proportion.", "The states at the Fermi level are averaged over about 0.1 eV.", "A label such as Ti1 counts that element's sites, in the structure's order.", "The formation energy is relative to ω-Zr (lower in r²SCAN than its usual form), ω-Ti (lower in r²SCAN than its usual form) and fcc Cu.", "Our list of phases has no other structure of this formula, so none was compared."], "values": {"formation_energy_eV_per_atom": -0.104, "energy_above_hull_meV_per_atom": 16, "cohesive_energy_eV_per_atom": 4.69, "band_gap_eV": 0.0, "states_at_fermi_level_per_eV_per_atom": 0.49, "unenhanced_sommerfeld_coefficient_mJ_per_K2_per_mol_of_atoms": 1.16, "density_g_per_cm3": 6.19, "volume_Å3_per_atom": 16.18, "magnetic_order": "none", "dimensions_of_bonding": 3, "is_polar": true, "nearest_neighbours_Å": {"Ti–Cu": 2.63, "Zr–Cu": 2.92}, "neighbours": {"Zr": "4 Cu at 2.92 Å, 5 Ti (4 at 2.98 and 1 at 3.54 Å) and 4 Zr at 3.01 Å", "Ti1": "4 Cu at 2.63 Å, 8 Ti (4 at 2.80 and 4 at 3.01 Å) and 1 Zr at 3.54 Å [1 more Cu at 3.46 Å]", "Ti2": "4 Cu at 2.69 Å and 9 Ti (4 at 2.80, 4 at 3.01 and 1 at 3.27 Å)", "Ti3": "4 Cu at 2.68 Å, 4 Zr at 2.98 Å and 5 Ti (4 at 3.01 and 1 at 3.27 Å)", "Cu1": "8 Ti (4 at 2.68 and 4 at 2.69 Å) and 4 Cu at 3.01 Å", "Cu2": "4 Ti at 2.63 Å, 4 Zr at 2.92 Å and 4 Cu at 3.01 Å"}, "lowest_mixture_of_other_formulas": [{"formula": "Ti2Cu", "space_group": "I4/mmm", "share_of_atoms": 0.75, "formation_energy_eV_per_atom": -0.117, "structure_is_from": "the Materials Project"}, {"formula": "Zr2Cu", "space_group": "I4/mmm", "share_of_atoms": 0.25, "formation_energy_eV_per_atom": -0.128, "structure_is_from": "the Materials Project"}], "energy_above_that_mixture_meV_per_atom": 16}, "structure": {"cell": {"a": 3.01, "c": 10.715}, "sites": [["Zr", "1a", 0, 0, 0], ["Ti", "1a", 0, 0, 0.3302], ["Ti", "1b", 0.5, 0.5, 0.4993], ["Ti", "1b", 0.5, 0.5, 0.805], ["Cu", "1a", 0, 0, 0.6527], ["Cu", "1b", 0.5, 0.5, 0.1859]], "relaxed_in": "r²SCAN", "before_relaxation": {"source": "a calculated one from the Open Quantum Materials Database", "space_group": "P4mm", "cell": {"a": 3.021, "c": 10.717}, "sites": [["Zr", "1a", 0, 0, 0], ["Ti", "1a", 0, 0, 0.3331], ["Ti", "1b", 0.5, 0.5, 0.4998], ["Ti", "1b", 0.5, 0.5, 0.8074], ["Cu", "1a", 0, 0, 0.6541], ["Cu", "1b", 0.5, 0.5, 0.1863]]}}, "notes_on_the_results": {"notes": ["The relaxed crystal is itself among the listed phases, one from OQMD.", "No lower state came from starting with parallel or opposed spins."]}, "run_times": {"relaxation_and_ground_state": ["The learned potential PET-MAD, first guess at the structure, which DFT may not use (6 atoms): 12 s on 4 vCPUs (AMD EPYC).", "r²SCAN single point, 12 runs: from 7 s (6 atoms, 384 k-points, light settings) to 42 s (12 atoms, 200 k-points, spin-polarised, light settings) on 4 vCPUs (AMD EPYC), summing to 3.7 min.", "r²SCAN relaxation (6 atoms, 392 k-points, 6 steps): 20 s on 4 vCPUs (AMD EPYC).", "r²SCAN single point with band energies (6 atoms, 486 k-points, bands at 207 k-points): 23 s on 4 vCPUs (AMD EPYC).", "Together these used 18 vCPU-minutes."]}}